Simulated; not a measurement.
{"formula": "In7Ga3", "space_group": "P-1", "property": "Bader charges", "method": {"name": "r²SCAN, with Bader's analysis of the density", "program": "our DFT code", "known_error": "In our tests on over 100 crystals, our DFT code's and VASP's mean charges of an element differed by 0.01 e in the median, and by about 0.3 e at most, in perchlorates, where our DFT code's match a calculation with all the electrons."}, "notes": ["Sites are numbered by element in the order of the structure's list, and are given only where an element's atoms differ by 0.05 e or more.", "A Bader charge is not an oxidation state: in a salt it's usually smaller, and in an alloy it also counts how the atoms share the space.", "Our own script averages the atoms' charges, and gives any maximum of the density on a bond between two like atoms of a non-metal or metalloid to those atoms.", "Electrons between the atoms, as in an electride, count as an atom's unless the density has a maximum there."], "caution": "The crystal's structure or ground state is in some doubt; see the notes after the results.", "values": {"mean_charges_e": {"In": 0.1, "Ga": -0.23}, "charges_of_unlike_sites_e": {"In1": 0.11, "In2": 0.13, "In3": 0.03, "In4": 0.13}, "mean_basin_volumes_Å3": {"In": 25.8, "Ga": 22.0}}, "structure": {"cell": {"a": 4.536, "b": 8.454, "c": 7.466, "alpha": 120.41, "beta": 91.09, "gamma": 86.28}, "sites": [["In", "1a", 0, 0, 0], ["In", "2i", 0.1575, 0.6049, 0.4187], ["In", "2i", 0.2267, 0.0983, 0.6586], ["In", "2i", 0.4402, 0.6888, 0.944], ["Ga", "1c", 0, 0.5, 0], ["Ga", "2i", 0.372, 0.1964, 0.3408]], "relaxed_in": "r²SCAN", "starting_structure": "a calculated one from the Alexandria database"}, "ground_state": {"method": "r²SCAN", "program": "our DFT code", "energy_above_hull_meV_per_atom": 51, "magnetic_order": "none"}, "notes_on_the_results": {"notes": ["The remaining notes are on the crystal's structure and ground state.", "The crystal's relaxation moved far from the starting structure."]}, "run_times": {"this_property": ["Our DFT code, r²SCAN single point with Bader charges (10 atoms, 420 k-points): 30 s on 16 vCPUs (AMD EPYC)."]}}